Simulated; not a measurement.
{"formula": "Y2Pd2In3", "space_group": "C2/m", "property": "relaxed structure and formation energy", "method": {"name": "r²SCAN", "program": "dft", "known_error": "On alloys and other crystals with few anions or none in our tests, it missed measured formation enthalpies by 0.05 eV per atom and volumes by 1.5% on average. Its competing phases and elements may have used any of our builds. Put on one zero, their energies agreed within 0.13 meV per atom in nine of ten, but about one magnetic run in fifty ended in another state."}, "notes": ["A learned potential took the relaxation's first steps, and DFT finished it. No distortion of lower symmetry was looked for, except any that an order of spins or orbitals brings, so the crystal may be unstable against one.", "The hull is built from a list of measured and predicted phases of these elements, in the same method. Most of those were relaxed by a learned potential and then loosely by DFT, which in a few left the potential's cell as it was.", "In our tests the cohesive energies of 22 transition metals missed by 0.4 eV per atom on average, and a compound carries its elements' errors in proportion.", "The states at the Fermi level are averaged over about 0.1 eV.", "A label such as In1 counts that element's sites, in the structure's order.", "The formation energy is relative to hcp Y (ferromagnetic in r²SCAN, unlike the real metal; the moments lower that metal by about 40 meV per Y atom), fcc Pd (ferromagnetic in r²SCAN, unlike the real metal; the moments lower that metal by about 10 meV per Pd atom) and tetragonal In.", "Our list of phases has no other structure of this formula, so none was compared."], "structure": {"cell": {"a": 10.291, "b": 4.442, "c": 7.362, "beta": 112.85}, "sites": [["Y", "4i", 0.3529, 0, 0.2083], ["Pd", "4i", 0.3565, 0, 0.7914], ["In", "2a", 0, 0, 0], ["In", "4i", 0.1251, 0, 0.4454]], "relaxed_in": "r²SCAN", "before_relaxation": {"source": "a calculated one from the Alexandria database", "space_group": "C2/m", "cell": {"a": 10.322, "b": 4.461, "c": 7.433, "beta": 112.6}, "sites": [["Y", "4i", 0.3526, 0, 0.2071], ["Pd", "4i", 0.3539, 0, 0.7932], ["In", "2a", 0, 0, 0], ["In", "4i", 0.1244, 0, 0.4447]]}}, "values": {"formation_energy_eV_per_atom": -0.758, "energy_above_hull_meV_per_atom": 69, "cohesive_energy_eV_per_atom": 4.14, "band_gap_eV": 0.0, "states_at_fermi_level_per_eV_per_atom": 0.59, "unenhanced_sommerfeld_coefficient_mJ_per_K2_per_mol_of_atoms": 1.39, "density_g_per_cm3": 7.87, "volume_Å3_per_atom": 22.15, "magnetic_order": "none", "dimensions_of_bonding": 3, "is_polar": false, "nearest_neighbours_Å": {"Pd–In": 2.73, "Y–Pd": 2.99}, "neighbours": {"Y": "4 Pd (1 at 2.99, 1 at 3.08 and 2 at 3.10 Å), 8 In at 3.32 to 3.47 Å and 2 Y at 3.71 Å", "Pd": "5 In (1 at 2.73, 2 at 2.78 and 2 at 2.87 Å) and 4 Y (1 at 2.99, 1 at 3.08 and 2 at 3.10 Å)", "In1": "4 Pd at 2.78 Å, 2 In at 3.02 Å and 6 Y (2 at 3.35 and 4 at 3.37 Å)", "In2": "3 Pd (1 at 2.73 and 2 at 2.87 Å), 4 In (1 at 2.98, 1 at 3.02 and 2 at 3.25 Å) and 5 Y (2 at 3.32, 1 at 3.42 and 2 at 3.47 Å)"}, "shortest_distances_of_other_pairs_Å": {"Pd–Pd": 3.33}, "lowest_mixture_of_other_formulas": [{"formula": "YPdIn2", "space_group": "I4mm", "share_of_atoms": 0.571, "formation_energy_eV_per_atom": -0.771, "structure_is_by_analogy": true}, {"formula": "YPdIn", "space_group": "P-62m", "share_of_atoms": 0.429, "formation_energy_eV_per_atom": -0.903, "structure_is_from": "the Materials Project"}], "energy_above_that_mixture_meV_per_atom": 69}, "notes_on_the_results": {"notes": ["No lower state came from starting with parallel or opposed spins."]}, "run_times": {"relaxation_and_ground_state": ["The learned potential PET-MAD, first guess at the structure, which DFT may not use (7 atoms): 10 s on 4 vCPUs (Intel Xeon).", "r²SCAN single point, 9 runs (7 atoms): from 7 s (240 k-points, light settings) to 33 s (240 k-points, spin-polarised, light settings) on 4 vCPUs, summing to 2.7 min.", "r²SCAN single point, 5 runs: from 11 s (7 atoms, 576 k-points) to 17 s (14 atoms, 120 k-points, spin-polarised, light settings) on 16 vCPUs (AMD EPYC), summing to 64 s.", "r²SCAN relaxation (7 atoms, 240 k-points, 6 steps): 11 s on 16 vCPUs (AMD EPYC).", "r²SCAN single point with band energies (7 atoms, 288 k-points, bands at 386 k-points): 10 s on 16 vCPUs (AMD EPYC).", "Together these used 34 vCPU-minutes."]}}